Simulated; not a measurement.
{"formula": "Ba2PtAs3", "space_group": "Fmmm", "property": "relaxed structure and formation energy", "method": {"name": "r²SCAN+rVV10", "program": "our DFT code"}, "notes": ["A learned potential took the relaxation's first steps, and DFT finished it. No distortion of lower symmetry was looked for, except any that an order of spins or orbitals brings, so the crystal may be unstable against one.", "The values with spin–orbit coupling rest on a further run, with no atom moved. All the others leave it out. In our tests on six compounds, our DFT code and VASP differed by 0.01 eV per atom on average in the coupling's effect on the formation energy.", "The hull is built from a list of measured and predicted phases of these elements, in the same method. Most of those were relaxed by a learned potential and then loosely by DFT, which in a few left the potential's cell as it was.", "In our tests the cohesive energies of 22 transition metals missed by 0.4 eV per atom on average, and a compound carries its elements' errors in proportion.", "The states at the Fermi level are averaged over about 0.1 eV.", "A label such as Ba1 counts that element's sites, in the structure's order.", "The formation energy is relative to bcc Ba, fcc Pt and grey As.", "Our list of phases has no other structure of this formula, so none was compared."], "structure": {"cell": {"a": 9.371, "b": 9.346, "c": 14.862}, "sites": [["Ba", "8f", 0.25, 0.25, 0.25], ["Ba", "8h", 0, 0.2352, 0], ["Pt", "8i", 0, 0, 0.3241], ["As", "8i", 0, 0, 0.1629], ["As", "16n", 0.2187, 0, 0.4179]], "relaxed_in": "r²SCAN+rVV10", "before_relaxation": {"source": "a calculated one from the Alexandria database", "space_group": "Fmmm", "cell": {"a": 9.48, "b": 9.498, "c": 15.042}, "sites": [["Ba", "8f", 0.25, 0.25, 0.25], ["Ba", "8h", 0, 0.2367, 0], ["Pt", "8i", 0, 0, 0.3243], ["As", "8i", 0, 0, 0.1623], ["As", "16n", 0.2201, 0, 0.4171]]}}, "values": {"formation_energy_eV_per_atom": -1.028, "energy_above_hull_meV_per_atom": 77, "cohesive_energy_eV_per_atom": 4.32, "band_gap_eV": 0.0, "states_at_fermi_level_per_eV_per_atom": 0.43, "unenhanced_sommerfeld_coefficient_mJ_per_K2_per_mol_of_atoms": 1.01, "density_g_per_cm3": 7.09, "volume_Å3_per_atom": 27.12, "magnetic_order": "none", "formation_energy_with_spin_orbit_eV_per_atom": -1.017, "band_gap_with_spin_orbit_eV": 0.0, "states_at_fermi_level_with_spin_orbit_per_eV_per_atom": 0.43, "dimensions_of_bonding": 3, "is_polar": false, "nearest_neighbours_Å": {"Pt–As": 2.4, "As–As": 2.44, "Ba–As": 3.27}, "neighbours": {"Ba1": "8 As (4 at 3.43 and 4 at 3.55 Å) and 4 Pt at 3.49 Å", "Ba2": "10 As (2 at 3.27, 4 at 3.44 and 4 at 3.64 Å) and 2 Pt at 3.60 Å", "Pt": "3 As (1 at 2.40 and 2 at 2.48 Å) [PtAs₃ trigonal plane]", "As1": "1 Pt at 2.40 Å, 2 As at 2.90 Å and 6 Ba (2 at 3.27 and 4 at 3.55 Å)", "As2": "2 As at 2.44 and 2.90 Å, 1 Pt at 2.48 Å and 6 Ba (2 at 3.43, 2 at 3.44 and 2 at 3.64 Å)"}, "lowest_mixture_of_other_formulas": [{"formula": "Ba3As4", "space_group": "Fdd2", "share_of_atoms": 0.518, "formation_energy_eV_per_atom": -1.213, "structure_is_by_analogy": true}, {"formula": "BaPtAs", "space_group": "P2_13", "share_of_atoms": 0.278, "formation_energy_eV_per_atom": -1.148, "structure_is_from": "the Materials Project"}, {"formula": "BaPt4As6", "space_group": "C2/c", "share_of_atoms": 0.204, "formation_energy_eV_per_atom": -0.772, "structure_is_from": "the Materials Project"}], "energy_above_that_mixture_meV_per_atom": 77}, "notes_on_the_results": {"notes": ["Through its 8 As, Ba1 shares faces with 6 Ba, edges with 6 Ba and 4 Pt, and corners with 8 Ba. Through its 10 As, Ba2 shares faces with 8 Ba, edges with 8 Ba and 2 Pt, and corners with 4 Ba and 6 Pt. Through its 3 As, Pt shares edges with 6 Ba, and corners with 6 Ba.", "No moments survive from a start with parallel spins."], "on_the_method": {"known_error": "On compounds with a large volume per atom in our tests, it missed measured formation enthalpies by 0.06 eV per atom and volumes by 1.7% on average. Its competing phases and elements may have used any of our builds. Put on one zero, their energies agreed within 0.13 meV per atom in nine of ten, but about one magnetic run in fifty ended in another state."}}, "run_times": {"relaxation_and_ground_state": ["The learned potential PET-MAD, first guess at the structure, which DFT may not use (12 atoms): 14 s on 4 vCPUs (Intel Xeon).", "Our DFT code, r²SCAN+rVV10 single point, 2 runs (12 atoms): 12 s (32 k-points, spin-polarised) and 26 s (128 k-points, light settings) on 4 vCPUs.", "Our DFT code, r²SCAN+rVV10 single point, 2 runs (12 atoms): 10 s (128 k-points, spin-polarised, light settings) and 16 s (288 k-points) on 16 vCPUs.", "Our DFT code, r²SCAN+rVV10 relaxation (12 atoms, 128 k-points, 8 steps): 9 s on 16 vCPUs (AMD EPYC).", "Our DFT code, r²SCAN+rVV10 single point with band energies (12 atoms, 147 k-points, bands at 110 k-points): 12 s on 16 vCPUs (AMD EPYC).", "Our DFT code, r²SCAN+rVV10 single point with density of states (12 atoms, 75 k-points, 600-point k-mesh for the density of states): 11 s on 16 vCPUs (AMD EPYC).", "Our DFT code, r²SCAN+rVV10+SOC single point with density of states (12 atoms, 75 k-points, 600-point k-mesh for the density of states): 51 s on 16 vCPUs (Intel Xeon).", "Together these used 33 vCPU-minutes."]}}